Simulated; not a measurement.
{"formula": "Sr2CeSnO6", "space_group": "P2_1/c", "property": "orbital make-up of the electronic states", "method": {"name": "r²SCAN, with Löwdin's projections of the states", "program": "our DFT code", "known_error": "In our tests on 61 crystals, our DFT code and VASP agreed within 0.05 eV on a centre and 1 point on a share nine times in ten, but another choice of orbitals often changes a share by 10 to 60% of itself, and typically moves a centre by 0.1 eV, or by 0.3 for an early metal's d and 0.7 for a metal's p."}, "notes": ["Our DFT code projects the states on free atoms' orbitals, made orthogonal by Löwdin's method, and our own script averages over energy, so counts and shares are approximate.", "A shell's centre is the mean energy of the middle 80% of its filled states, over all its element's atoms, and its marks are the means around their 10% and 90% points. Its count includes its share of the bonds, so a formally empty shell has one too.", "What a shell has below the lowest energy that is counted, as in the 2s bands of N, O and F, is left out, so its count can be short.", "Energies are from the valence-band top, and states are counted down to −12 eV, or −17 for Sn 5s. A shell may have gaps between its marks, so its centre is a mean and needn't be a level. Weight in a distant band can pull a mark far out, and the centre too.", "The shares of the highest filled and the lowest empty state are means over any states that are degenerate with them. Those within 0.3 eV can differ, since a flatter band nearby can outweigh that state.", "The rest of the states lies in shells that aren't named, such as most elements' outer s, or in no orbital, as between the atoms. Most metals' empty p shells aren't projected on, so their neighbours' counts and shares take in part of that weight.", "The empty d shell of Sr is projected on for the shares, and not for the counts.", "The d shells of Sr and Ce are wide enough to take in part of the neighbours' states, so their weight in the filled states can be too high.", "These states are calculated without spin–orbit coupling, which would split Ce 4f and Sn 5p.", "The remaining notes are on the crystal's structure and ground state.", "The gap in r²SCAN is typically 20 to 30% too narrow, by our tests."], "caution": "The crystal's structure or ground state is in some doubt; see the notes after the results.", "values": {"filled_shells": {"Ce 5d": {"electrons_per_atom": 1.5, "centre_eV": -2.23, "lower_mark_eV": -3.8, "upper_mark_eV": -1.1}, "Ce 4f": {"electrons_per_atom": 0.9, "centre_eV": -0.92, "lower_mark_eV": -2.4, "upper_mark_eV": -0.3}, "Sn 5s": {"electrons_per_atom": 0.7, "centre_eV": -5.55, "lower_mark_eV": -10.3, "upper_mark_eV": -4.9}, "Sn 5p": {"electrons_per_atom": 0.9, "centre_eV": -3.09, "lower_mark_eV": -3.6, "upper_mark_eV": -2.0}, "O 2p": {"electrons_per_atom": 5.0, "centre_eV": -1.39, "lower_mark_eV": -3.4, "upper_mark_eV": -0.3}}, "shares_within_0.3_eV_of_the_valence_band_top_percent": {"O 2p": 90, "Ce 4f": 3, "Sr 4d": 2, "the rest": 5}, "shares_within_0.3_eV_of_the_conduction_band_bottom_percent": {"Ce 4f": 98, "O 2p": 1}, "shares_of_the_highest_filled_state_percent": {"O 2p": 88, "Ce 4f": 4, "Sr 4d": 1, "the rest": 6}, "shares_of_the_lowest_empty_state_percent": {"Ce 4f": 99, "Sr 4d": 1}}, "structure": {"cell": {"a": 5.875, "b": 5.969, "c": 10.192, "beta": 124.92}, "sites": [["Sr", "4e", 0.2609, 0.0404, 0.7507], ["Ce", "2a", 0, 0, 0], ["Sn", "2d", 0.5, 0, 0.5], ["O", "4e", 0.1737, 0.0275, 0.2601], ["O", "4e", 0.2634, 0.7005, 0.0451], ["O", "4e", 0.3493, 0.2177, 0.0467]], "relaxed_in": "r²SCAN", "starting_structure": "a calculated one from the Alexandria database"}, "ground_state": {"method": "r²SCAN", "program": "our DFT code", "energy_above_hull_meV_per_atom": 6, "magnetic_order": "none"}, "notes_on_the_results": {"notes": ["The remaining notes are on the crystal's structure and ground state.", "Learned potentials relaxed some other structures of this formula and put them higher, and DFT didn't calculate them, so one may still be lower."]}, "run_times": {"this_property": ["Our DFT code, r²SCAN single point with density of states, 2 runs (20 atoms, 75 k-points, 700-point k-mesh for the density of states): 57 to 60 s each on 16 vCPUs (Intel Xeon).", "Of these, the runs added for the analysis of the shells (methods run: r²SCAN) used 15 vCPU-minutes.", "Of these, the runs added for the analysis of the band edges (methods run: r²SCAN) used 16 vCPU-minutes.", "A calculation may also rest on runs that weren't added for it."]}}